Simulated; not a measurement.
{"formula": "Cs2CeS2Cl2", "space_group": "I4/mmm", "property": "electric field gradients and quadrupole couplings", "method": {"name": "r²SCAN+rVV10", "program": "dft", "known_error": "In our tests on 74 crystals, 83 quadrupole couplings of various elements lay typically 10% from the measured ones, and within 25% four times in five, though small ones can be far off."}, "notes": ["The gradients are for atoms at rest. Vzz is the tensor's principal value of largest size. A coupling is the size of eQVzz/h, for the isotope's tabulated quadrupole moment Q (Stone, IAEA, INDC(NDS)-0833, 2021).", "Spin–orbit coupling is left out, which can move the gradients at and beside Ce. In our tests it moved some heavy elements' by next to nothing, and Bi's in Bi₂Se₃ by over half."], "caution": "The crystal's structure or ground state is in some doubt; see the notes after the results.", "structure": {"cell": {"a": 5.304, "c": 17.392}, "sites": [["Cs", "4e", 0, 0, 0.3585], ["Ce", "2a", 0, 0, 0], ["S", "4c", 0, 0.5, 0], ["Cl", "4e", 0, 0, 0.1589]], "relaxed_in": "r²SCAN+rVV10", "starting_structure": "a calculated one from the Alexandria database"}, "values": {"sites": {"Cs": {"Vzz_1e21_V_per_m2": -3.1, "asymmetry": 0.0, "isotope": "133Cs", "quadrupole_coupling_size_MHz": 0.257, "highest_NQR_line_MHz": 0.055}, "Ce": {"Vzz_1e21_V_per_m2": null}, "S": {"Vzz_1e21_V_per_m2": -0.39, "asymmetry": 0.3, "isotope": "33S", "quadrupole_coupling_size_MHz": 0.652, "highest_NQR_line_MHz": 0.33}, "Cl": {"Vzz_1e21_V_per_m2": 2.52, "asymmetry": 0.0, "Vzz_axis": "along c (towards a neighbouring Ce)", "isotope": "35Cl", "quadrupole_coupling_size_MHz": 4.98, "highest_NQR_line_MHz": 2.49}}}, "ground_state": {"method": "r²SCAN+rVV10", "program": "dft", "energy_above_hull_meV_per_atom": 79, "magnetic_order": "none"}, "notes_on_the_results": {"notes": ["In 10²¹ V/m², Vzz comes out as +10.6 (asymmetry 0.00) at Ce. That isn't given as a value, since the f shell may be partly filled, and this calculation can't be relied on for which of its orbitals are filled.", "By Löwdin's projections, Cl's p orbital along the axis of Vzz holds 1.76 electrons, and the two across it 1.84 each on average. These counts move charge from anions to cations, so they compare only between sites with like neighbours, and to about 0.03 electron. In our tests an imbalance of under 0.2 electron followed the gradient poorly.", "The remaining notes are on the crystal's structure and ground state.", "At its size, the gap in r²SCAN+rVV10 is typically 20 to 40% too narrow, by our tests, and can be under half the real one."]}, "run_times": {"this_property": ["r²SCAN+rVV10 single point with electric field gradients (7 atoms, 147 k-points): 50 s on 4 vCPUs (Intel Xeon).", "r²SCAN+rVV10 single point (7 atoms, 147 k-points): 45 s on 4 vCPUs (Intel Xeon).", "Together these used 6.3 vCPU-minutes."]}}